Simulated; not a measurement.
{"formula": "Sc5W2C7", "space_group": "Cmmm", "property": "plasma frequency and Fermi velocity", "method": {"name": "r²SCAN", "program": "The DFT code and BoltzTraP2 26.3.1", "known_error": "In our tests on 28 metals, its plasma frequencies missed the measured ones by 13% in the median and were mostly too high, most of all in the magnets Fe and FeSn, at 1.7 and 2.6 times the measured."}, "notes": ["BoltzTraP2 interpolated the bands from 522 irreducible k-points. The sums over the Fermi surface are at 300 K, without spin–orbit coupling. The plasma frequency is Drude's, unscreened. All electrons are taken to have one mean free path λ, which isn't calculated. Correlations that make electrons heavier are left out."], "structure": {"cell": {"a": 7.89, "b": 13.839, "c": 3.219}, "sites": [["Sc", "2a", 0, 0, 0], ["Sc", "8q", 0.2086, 0.3722, 0.5], ["W", "4i", 0, 0.2133, 0], ["C", "2b", 0.5, 0, 0], ["C", "4e", 0.25, 0.25, 0], ["C", "4g", 0.3298, 0, 0], ["C", "4j", 0, 0.1177, 0.5]], "relaxed_in": "r²SCAN", "starting_structure": "a calculated one from the Open Quantum Materials Database"}, "values": {"plasma_frequency_eV": 2.53, "rms_fermi_velocity_1e5_m_per_s": 3.95, "resistivity_times_mean_free_path_1e-16_ohm_m2": 34.8, "lowest_plasma_frequency_eV": 1.34, "highest_plasma_frequency_eV": 2.99, "resistivity_times_mean_free_path_along_best_axis_1e-16_ohm_m2": 25.0, "resistivity_times_mean_free_path_along_worst_axis_1e-16_ohm_m2": 107}, "ground_state": {"method": "r²SCAN", "program": "dft", "energy_above_hull_meV_per_atom": 0, "magnetic_order": "none"}, "notes_on_the_results": {"notes": ["The plasma frequency is 2.99 eV along c, 2.92 along a and 1.34 along b, with a root mean square of 2.53. On their own k-mesh, these sums have 0.20 states per eV and atom at the Fermi level.", "The resistivity times λ is 25.0 × 10⁻¹⁶ Ω m² along a, 27.1 along c and 107 along b, with a harmonic mean of 34.8."]}, "run_times": {"this_property": ["r²SCAN single point with band energies, 5 runs (14 atoms, 240 k-points): from 8 s (bands at 80 k-points) to 17 s (bands at 522 k-points) on 16 vCPUs (AMD EPYC), summing to 70 s.", "BoltzTraP2, band interpolation and Boltzmann transport, 3 runs (14 atoms, 4 bands): from 3 s (80 irreducible k-points) to 4 s (522 irreducible k-points) on 4 vCPUs (AMD EPYC), summing to 10 s.", "Together these used 19 vCPU-minutes."]}}